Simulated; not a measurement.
{"formula": "TiTe5", "space_group": "Cm", "property": "refractive index and optical absorption", "method": {"name": "r²SCAN+rVV10 by independent particles, moved to HSE06's gap, without excitons, local fields, phonons or spin–orbit coupling", "program": "dft", "known_error": "In our test on PbTe, whose gap spin–orbit coupling nearly closes, this method falsely made it a solar cell of 28% efficiency."}, "notes": ["Local fields would lower the index and the absorption most for light polarised perpendicular to its layers. In our tests on four layered semiconductors, that index less the one within the layers was 0.2 to 0.6 too high, so a large birefringence may be half the real one, and a small one many times too small or of the wrong sign. If p, d or f levels of Te form a band edge, spin–orbit coupling mixes them, which can brighten a weak or forbidden transition, though not one that parity forbids, and can shrink the spread between polarisations.", "Coordinates of k are in the reciprocal axes of the conventional cell.", "The remaining notes are on the crystal's structure and ground state.", "With spin–orbit coupling a gap in r²SCAN+rVV10 is usually too narrow, so it needn't be nearer the real one than the gap without."], "caution": "Some of these results are doubtful; see the notes after them.", "values": {"refractive_index_at_long_wavelengths": 5.4, "electronic_permittivity": 29.2, "refractive_index_at_589_nm": 3.47, "refractive_index_at_589_nm_by_polarisation": {"at 4° from a": 3.46, "along b": 3.61, "nearly perpendicular to the ab plane": 3.99}, "birefringence_at_long_wavelengths": 3.186, "birefringence_at_589_nm": 0.531, "abbe_number": null, "onset_of_direct_absorption_at_1_per_μm_eV": 0.73, "onset_above_band_gap_eV": 0.31, "onset_of_direct_absorption_at_10_per_μm_eV": 0.81, "direct_absorption_at_589_nm_per_μm": 61, "efficiency_of_an_ideal_solar_cell_0.5_μm_thick_by_direct_absorption_percent": 9.1}, "structure": {"cell": {"a": 13.755, "b": 3.887, "c": 8.716, "beta": 127.55}, "sites": [["Ti", "2a", 0, 0, 0], ["Te", "2a", 0.0513, 0, 0.729], ["Te", "2a", 0.3631, 0, 0.6899], ["Te", "2a", 0.5093, 0, 0.2519], ["Te", "2a", 0.6895, 0, 0.1889], ["Te", "2a", 0.7535, 0, 0.9081]], "relaxed_in": "r²SCAN+rVV10", "starting_structure": "a calculated one from the Alexandria database"}, "ground_state": {"method": "r²SCAN+rVV10", "program": "dft", "energy_above_hull_meV_per_atom": 42, "magnetic_order": "none"}, "notes_on_the_results": {"notes": ["Spin–orbit coupling takes much of HSE06's least direct gap, so this spectrum, which lacks it, may be far from the real one.", "Every transition is moved up by 0.24 eV, which makes the least direct gap 0.73 eV, as in HSE06. The band gap in HSE06 is 0.42 eV, and without phonons nothing is absorbed between the two.", "The transition across r²SCAN+rVV10's least direct gap, at a point near k = (0.01, 0.1, −0.2), is weak: its Kane energy 2|p|²/m is 0.92 eV, as a mean over polarisations. The first transition at that point whose mean Kane energy is 1 eV or more lies 0.29 eV higher. But absorption is strong just above that gap, so the transition across the least direct gap doesn't describe the edge.", "Some polarisation reaches 1 per μm at 0.73 eV, and at 1.00 eV all of them do, a spread of 0.27 eV. The first polarisation lies at 4° from a and the last perpendicular to the ab plane, 87° apart.", "Up to 8 eV, the mean ε₂, smoothed, has a peak of 35 at 1.1 eV.", "Light of 589 nm lies above the direct gap, so the index there is the real part of a complex one, which we haven't tested and which can change fast with the wavelength. The mean index doesn't rise from 656 nm to 486, where it is 4.03 and 3.36, so it has no Abbe number.", "Sunlight (AM1.5G) offers 66.8 mA/cm² above the band gap of 0.42 eV, of which a film 500 nm thick on a mirror, with no reflection at its front, absorbs 59.0 by direct transitions. With only the radiative loss of a perfect absorber with that gap, a film's efficiency would be 9.1%.", "Spin–orbit coupling, which is left out, narrows the least direct gap by 0.35 eV, and may move the onsets by as much. A solar cell's efficiency could be far from this one.", "The onsets share the error of HSE06's gap. In our tests on 27 semiconductors to which it gave under 1 eV, HSE06 missed the measured gap by 0.2 eV on average.", "The remaining notes are on the crystal's structure and ground state.", "Another structure of this formula, one built by analogy with a form of HfTe₅, in space group Cmcm, lies 37 meV per atom below the crystal.", "In r²SCAN+rVV10, a gap as narrow as this crystal's is often half the real one, or less."]}, "run_times": {"this_property": ["HSE06 single point with band energies, 4 runs (6 atoms, 81 k-points): from 40 s (bands at 9 k-points) to 46 s (bands at 10 k-points) on 16 vCPUs (AMD EPYC), summing to 2.8 min.", "HSE06 single point (6 atoms, 81 k-points): 74 s on 16 vCPUs (AMD EPYC).", "r²SCAN+rVV10 single point with independent-particle optics, 2 runs (6 atoms, 200 k-points): 49 s (1 k-point for the optics, 14 empty bands) and 8.7 min (38 empty bands) on 4 vCPUs (AMD EPYC).", "Together these used 1.7 vCPU-hours."]}}